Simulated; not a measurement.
{"material": "Si₀.₉₀₆₂₅Sn₀.₀₉₃₇₅/Si₀.₆₂₅Ge₀.₃₇₅ on Si₀.₉₆₈₇₅Ge₀.₀₃₁₂₅(001)", "family": "junctions of silicon, germanium and tin", "design": {"substrate": "Si0.96875Ge0.03125", "face": "001", "first": "Si0.90625Sn0.09375", "second": "Si0.625Ge0.375"}, "junction": "Si₀.₉₀₆₂₅Sn₀.₀₉₃₇₅/Si₀.₆₂₅Ge₀.₃₇₅ on Si₀.₉₆₈₇₅Ge₀.₀₃₁₂₅(001)", "substrate": "Si0.96875Ge0.03125", "face": "001", "method": "VASP. Each layer is strained to the substrate's lattice and relaxed in r²SCAN+rVV10. Its band edges are HSE06's, plus the shift that spin–orbit coupling gives the valence edge in r²SCAN. A superlattice of the two, relaxed in r²SCAN, lines them up. An alloy's conduction edge is the centre of its lowest unfolded valley. Its valence edge comes from the centre of its cell's three top levels, split again by the standard three-band formula, with its parents' calculated splitting under this strain and the cell's own strength of spin–orbit coupling.", "check_against_measurements": {"summary": "Against 19 measured junctions on (001), the barrier for holes missed by 0.10 eV on average, which passed narrowly. Most were measured by only one laboratory each, 17 have pure silicon as one side, and only three differ in tin, by up to 10%. The four barriers for electrons all join silicon to alloys with at most 35% germanium, so those in germanium-rich or tin alloys are unchecked, as are junctions of germanium with its tin alloys, the (110) face and the gaps.", "properties": {"barrier for holes": {"bar": "met", "least_change_taken_as_resolved": "0.2 eV"}, "barrier for electrons": {"bar": "missed, with only four measured junctions against the six needed, though those were 0.05 eV off on average", "least_change_taken_as_resolved": "0.2 eV"}}}, "limits": "The atoms are at rest and the interfaces abrupt. Each layer is taken as coherent and uniform, whether or not it could be grown so. This method's gaps are mostly too small, by up to about 0.3 eV in cubic III–V compounds, 0.5 in cubic II–VI ones and 0.9 in ZnO, so it can close a narrow gap that is really open. Against the centre of the top levels in cells of 256 atoms, in r²SCAN without spin–orbit coupling, an alloy's valence edge was mostly within 0.04 eV, but up to 0.12 too low in alloys of very unlike anions, whose highest, partly localised level lay up to 0.18 above it. The small cell also mixes the valleys, so the conduction edge can lie 0.3 eV above the cell's lowest level, and is then uncertain by about 0.1.", "definition": "A barrier is the step in energy that a carrier meets in passing from the first layer into the second, as the mean of the superlattice's two interfaces. For electrons it is the second layer's conduction edge less the first's, and for holes the first layer's valence edge less the second's.", "barriers_eV": {"HSE06": {"electrons": 0.158, "holes": -0.005}, "HSE06 with spin–orbit coupling": {"electrons": 0.158, "holes": 0.006}}, "alignment_as_calculated": "of type I, with both carriers in the first layer, though its smaller barrier is near enough to zero for the method's error to change the type", "first_layer": {"material": "Si0.90625Sn0.09375", "cell": "one special quasirandom structure of 32 atoms", "unstrained_a_by_Vegards_law_A": 5.535, "mean_strain_in_plane_percent": -1.73, "strain_along_growth_axis_percent": 1.23, "mean_tensile_stress_in_plane_GPa": -3.0, "mean_bond_lengths_A": {"Si–Si": 2.352, "Si–Sn": 2.51, "Sn–Sn": 2.677}, "band_gap_eV": {"HSE06": 0.769, "HSE06 with spin–orbit coupling": 0.709}, "HSE06_valleys_above_conduction_edge_eV": {"Δ": [0.0, 0.0, 0.19], "X": [0.1, 0.11, 0.25], "L": [0.97, 1.0, 0.99, 1.0], "Γ": [1.99]}, "splitting_of_top_two_valence_bands_from_its_parents_under_this_strain_eV": 0.086, "small_cells_own_highest_level_above_the_valence_edge_eV": 0.079, "structure_before_relaxing": {"cell_A": [[7.692, 0.0, 0.0], [0.0, 7.692, 0.0], [0.0, 0.0, 11.254]], "symbols": ["Si", "Si", "Si", "Si", "Si", "Si", "Si", "Si", "Si", "Si", "Si", "Si", "Si", "Si", "Si", "Si", "Si", "Si", "Si", "Si", "Si", "Si", "Sn", "Si", "Si", "Si", "Si", "Si", "Si", "Sn", "Si", "Sn"], "positions_A": [[0.0, 0.0, 0.703], [1.923, 0.0, 2.11], [1.923, 1.923, 3.517], [0.0, 1.923, 4.923], [0.0, 0.0, 6.33], [1.923, 0.0, 7.737], [1.923, 1.923, 9.144], [0.0, 1.923, 10.55], [0.0, 3.846, 0.703], [1.923, 3.846, 2.11], [1.923, 5.769, 3.517], [0.0, 5.769, 4.923], [0.0, 3.846, 6.33], [1.923, 3.846, 7.737], [1.923, 5.769, 9.144], [0.0, 5.769, 10.55], [3.846, 0.0, 0.703], [5.769, 0.0, 2.11], [5.769, 1.923, 3.517], [3.846, 1.923, 4.923], [3.846, 0.0, 6.33], [5.769, 0.0, 7.737], [5.769, 1.923, 9.144], [3.846, 1.923, 10.55], [3.846, 3.846, 0.703], [5.769, 3.846, 2.11], [5.769, 5.769, 3.517], [3.846, 5.769, 4.923], [3.846, 3.846, 6.33], [5.769, 3.846, 7.737], [5.769, 5.769, 9.144], [3.846, 5.769, 10.55]]}, "structure_after_relaxing": {"cell_A": [[7.692, 0.0, 0.0], [0.0, 7.692, 0.0], [0.0, 0.0, 11.206]], "symbols": ["Si", "Si", "Si", "Si", "Si", "Si", "Si", "Si", "Si", "Si", "Si", "Si", "Si", "Si", "Si", "Si", "Si", "Si", "Si", "Si", "Si", "Si", "Sn", "Si", "Si", "Si", "Si", "Si", "Si", "Sn", "Si", "Sn"], "positions_A": [[0.041, -0.013, 0.748], [1.903, -0.006, 2.155], [1.904, 1.901, 3.496], [0.021, 1.898, 4.867], [0.025, 0.003, 6.251], [1.906, 0.017, 7.681], [1.915, 1.92, 9.115], [0.132, 1.917, 10.635], [0.021, 3.872, 0.728], [1.901, 3.852, 2.16], [1.919, 5.788, 3.484], [0.034, 5.784, 4.855], [0.135, 3.833, 6.148], [1.9, 3.821, 7.671], [1.815, 5.765, 8.993], [0.035, 5.794, 10.52], [3.812, 0.086, 0.856], [5.791, 0.016, 2.132], [5.788, 1.921, 3.526], [3.824, 1.898, 4.87], [3.825, -0.021, 6.277], [5.791, -0.071, 7.576], [5.754, 1.819, 9.228], [3.696, 1.912, 10.652], [3.825, 3.765, 0.835], [5.789, 3.828, 2.131], [5.769, 5.767, 3.504], [3.808, 5.783, 4.853], [3.705, 3.852, 6.175], [5.783, 3.924, 7.574], [5.9, 5.892, 9.091], [3.834, 5.786, 10.517]]}}, "second_layer": {"material": "Si0.625Ge0.375", "cell": "one special quasirandom structure of 32 atoms", "unstrained_a_by_Vegards_law_A": 5.514, "mean_strain_in_plane_percent": -1.36, "strain_along_growth_axis_percent": 0.73, "mean_tensile_stress_in_plane_GPa": -2.2, "mean_bond_lengths_A": {"Ge–Ge": 2.42, "Si–Ge": 2.38, "Si–Si": 2.346}, "band_gap_eV": {"HSE06": 0.922, "HSE06 with spin–orbit coupling": 0.872}, "HSE06_valleys_above_conduction_edge_eV": {"Δ": [0.0, 0.0, 0.17], "X": [0.14, 0.13, 0.25], "L": [0.73, 0.74, 0.73, 0.73], "Γ": [2.06]}, "splitting_of_top_two_valence_bands_from_its_parents_under_this_strain_eV": 0.071, "small_cells_own_highest_level_above_the_valence_edge_eV": -0.003, "structure_before_relaxing": {"cell_A": [[7.692, 0.0, 0.0], [0.0, 7.692, 0.0], [0.0, 0.0, 11.171]], "symbols": ["Si", "Si", "Si", "Si", "Si", "Si", "Si", "Ge", "Si", "Si", "Si", "Si", "Si", "Si", "Ge", "Ge", "Ge", "Si", "Si", "Si", "Ge", "Si", "Ge", "Ge", "Ge", "Ge", "Ge", "Si", "Ge", "Ge", "Si", "Si"], "positions_A": [[0.0, 0.0, 0.698], [1.923, 0.0, 2.095], [1.923, 1.923, 3.491], [0.0, 1.923, 4.887], [0.0, 0.0, 6.284], [1.923, 0.0, 7.68], [1.923, 1.923, 9.076], [0.0, 1.923, 10.473], [0.0, 3.846, 0.698], [1.923, 3.846, 2.095], [1.923, 5.769, 3.491], [0.0, 5.769, 4.887], [0.0, 3.846, 6.284], [1.923, 3.846, 7.68], [1.923, 5.769, 9.076], [0.0, 5.769, 10.473], [3.846, 0.0, 0.698], [5.769, 0.0, 2.095], [5.769, 1.923, 3.491], [3.846, 1.923, 4.887], [3.846, 0.0, 6.284], [5.769, 0.0, 7.68], [5.769, 1.923, 9.076], [3.846, 1.923, 10.473], [3.846, 3.846, 0.698], [5.769, 3.846, 2.095], [5.769, 5.769, 3.491], [3.846, 5.769, 4.887], [3.846, 3.846, 6.284], [5.769, 3.846, 7.68], [5.769, 5.769, 9.076], [3.846, 5.769, 10.473]]}, "structure_after_relaxing": {"cell_A": [[7.692, 0.0, 0.0], [0.0, 7.692, 0.0], [0.0, 0.0, 11.109]], "symbols": ["Si", "Si", "Si", "Si", "Si", "Si", "Si", "Ge", "Si", "Si", "Si", "Si", "Si", "Si", "Ge", "Ge", "Ge", "Si", "Si", "Si", "Ge", "Si", "Ge", "Ge", "Ge", "Ge", "Ge", "Si", "Ge", "Ge", "Si", "Si"], "positions_A": [[0.009, 0.004, 0.746], [1.9, -0.006, 2.118], [1.913, 1.918, 3.472], [0.004, 1.915, 4.866], [0.007, -0.002, 6.244], [1.897, 0.022, 7.621], [1.906, 1.918, 8.978], [0.039, 1.917, 10.444], [0.029, 3.844, 0.721], [1.9, 3.853, 2.118], [1.909, 5.774, 3.477], [0.035, 5.774, 4.886], [0.026, 3.845, 6.218], [1.896, 3.823, 7.62], [1.932, 5.772, 9.0], [-0.017, 5.777, 10.449], [3.84, -0.02, 0.724], [5.794, 0.024, 2.099], [5.779, 1.898, 3.497], [3.843, 1.913, 4.815], [3.839, 0.002, 6.24], [5.794, -0.028, 7.618], [5.785, 1.899, 9.006], [3.809, 1.917, 10.385], [3.817, 3.87, 0.695], [5.794, 3.819, 2.097], [5.782, 5.793, 3.503], [3.811, 5.776, 4.836], [3.816, 3.84, 6.21], [5.793, 3.877, 7.617], [5.76, 5.795, 9.028], [3.862, 5.779, 10.393]]}}, "superlattice_before_relaxing": {"cell_A": [[7.692, 0.0, 0.0], [0.0, 7.692, 0.0], [0.0, 0.0, 33.473]], "symbols": ["Si", "Si", "Si", "Si", "Si", "Si", "Si", "Si", "Si", "Si", "Si", "Si", "Si", "Si", "Si", "Si", "Si", "Si", "Si", "Si", "Si", "Si", "Sn", "Si", "Si", "Si", "Si", "Si", "Si", "Sn", "Si", "Sn", "Si", "Si", "Si", "Si", "Si", "Si", "Si", "Si", "Si", "Si", "Si", "Si", "Si", "Si", "Si", "Si", "Si", "Si", "Si", "Si", "Si", "Si", "Si", "Ge", "Si", "Si", "Si", "Si", "Si", "Si", "Ge", "Ge", "Ge", "Si", "Si", "Si", "Ge", "Si", "Ge", "Ge", "Ge", "Ge", "Ge", "Si", "Ge", "Ge", "Si", "Si", "Si", "Si", "Si", "Si", "Si", "Si", "Si", "Si", "Ge", "Si", "Si", "Si", "Ge", "Ge", "Ge", "Si"], "positions_A": [[0.041, 7.679, 0.748], [1.903, 7.686, 2.155], [1.904, 1.901, 3.496], [0.021, 1.898, 4.867], [0.025, 0.003, 6.251], [1.906, 0.017, 7.681], [1.915, 1.92, 9.115], [0.132, 1.917, 10.635], [0.021, 3.872, 0.728], [1.901, 3.852, 2.16], [1.919, 5.788, 3.484], [0.034, 5.784, 4.855], [0.135, 3.833, 6.148], [1.9, 3.821, 7.671], [1.815, 5.765, 8.993], [0.035, 5.794, 10.52], [3.812, 0.086, 0.856], [5.791, 0.016, 2.132], [5.788, 1.921, 3.526], [3.824, 1.898, 4.87], [3.825, 7.671, 6.277], [5.791, 7.621, 7.576], [5.754, 1.819, 9.228], [3.696, 1.912, 10.652], [3.825, 3.765, 0.835], [5.789, 3.828, 2.131], [5.769, 5.767, 3.504], [3.808, 5.783, 4.853], [3.705, 3.852, 6.175], [5.783, 3.924, 7.574], [5.9, 5.892, 9.091], [3.834, 5.786, 10.517], [0.041, 7.679, 11.955], [1.903, 7.686, 13.362], [1.904, 1.901, 14.703], [0.021, 1.898, 16.073], [0.021, 3.872, 11.934], [1.901, 3.852, 13.366], [1.919, 5.788, 14.691], [0.034, 5.784, 16.061], [3.812, 0.086, 12.062], [5.791, 0.016, 13.338], [5.788, 1.921, 14.732], [3.824, 1.898, 16.076], [3.825, 3.765, 12.042], [5.789, 3.828, 13.338], [5.769, 5.767, 14.71], [3.808, 5.783, 16.059], [0.009, 0.004, 17.556], [1.9, 7.686, 18.928], [1.913, 1.918, 20.281], [0.004, 1.915, 21.675], [0.007, 7.69, 23.053], [1.897, 0.022, 24.43], [1.906, 1.918, 25.788], [0.039, 1.917, 27.253], [0.029, 3.844, 17.531], [1.9, 3.853, 18.928], [1.909, 5.774, 20.286], [0.035, 5.774, 21.695], [0.026, 3.845, 23.028], [1.896, 3.823, 24.429], [1.932, 5.772, 25.81], [7.674, 5.777, 27.259], [3.84, 7.672, 17.534], [5.794, 0.024, 18.909], [5.779, 1.898, 20.306], [3.843, 1.913, 21.625], [3.839, 0.002, 23.049], [5.794, 7.664, 24.427], [5.785, 1.899, 25.816], [3.809, 1.917, 27.194], [3.817, 3.87, 17.505], [5.794, 3.819, 18.906], [5.782, 5.793, 20.313], [3.811, 5.776, 21.645], [3.816, 3.84, 23.02], [5.793, 3.877, 24.426], [5.76, 5.795, 25.838], [3.862, 5.779, 27.202], [0.009, 0.004, 28.665], [1.9, 7.686, 30.037], [1.913, 1.918, 31.39], [0.004, 1.915, 32.784], [0.029, 3.844, 28.639], [1.9, 3.853, 30.037], [1.909, 5.774, 31.395], [0.035, 5.774, 32.804], [3.84, 7.672, 28.643], [5.794, 0.024, 30.017], [5.779, 1.898, 31.415], [3.843, 1.913, 32.734], [3.817, 3.87, 28.614], [5.794, 3.819, 30.015], [5.782, 5.793, 31.422], [3.811, 5.776, 32.754]]}, "superlattice_after_relaxing": {"cell_A": [[7.692, 0.0, 0.0], [0.0, 7.692, 0.0], [0.0, 0.0, 33.473]], "symbols": ["Si", "Si", "Si", "Si", "Si", "Si", "Si", "Si", "Si", "Si", "Si", "Si", "Si", "Si", "Si", "Si", "Si", "Si", "Si", "Si", "Si", "Si", "Sn", "Si", "Si", "Si", "Si", "Si", "Si", "Sn", "Si", "Sn", "Si", "Si", "Si", "Si", "Si", "Si", "Si", "Si", "Si", "Si", "Si", "Si", "Si", "Si", "Si", "Si", "Si", "Si", "Si", "Si", "Si", "Si", "Si", "Ge", "Si", "Si", "Si", "Si", "Si", "Si", "Ge", "Ge", "Ge", "Si", "Si", "Si", "Ge", "Si", "Ge", "Ge", "Ge", "Ge", "Ge", "Si", "Ge", "Ge", "Si", "Si", "Si", "Si", "Si", "Si", "Si", "Si", "Si", "Si", "Ge", "Si", "Si", "Si", "Ge", "Ge", "Ge", "Si"], "positions_A": [[-0.008, 7.698, 0.733], [1.931, 7.7, 2.053], [1.941, 1.888, 3.446], [0.026, 1.892, 4.802], [0.031, 0.008, 6.218], [1.903, 0.02, 7.667], [1.916, 1.92, 9.109], [0.14, 1.915, 10.636], [-0.002, 3.831, 0.748], [1.931, 3.829, 2.101], [1.925, 5.794, 3.408], [0.053, 5.785, 4.819], [0.143, 3.824, 6.109], [1.897, 3.818, 7.655], [1.814, 5.766, 8.979], [0.04, 5.799, 10.513], [3.855, 0.0, 0.716], [5.763, -0.007, 2.116], [5.755, 1.917, 3.491], [3.823, 1.893, 4.865], [3.822, 7.666, 6.265], [5.796, 7.622, 7.558], [5.753, 1.817, 9.227], [3.688, 1.909, 10.662], [3.85, 3.837, 0.732], [5.763, 3.843, 2.121], [5.767, 5.765, 3.505], [3.793, 5.785, 4.826], [3.701, 3.855, 6.159], [5.789, 3.922, 7.554], [5.902, 5.894, 9.081], [3.831, 5.792, 10.517], [0.055, 7.677, 11.965], [1.891, 7.682, 13.426], [1.883, 1.933, 14.741], [0.001, 1.928, 16.142], [0.026, 3.878, 11.926], [1.892, 3.865, 13.382], [1.911, 5.766, 14.77], [-0.016, 5.771, 16.119], [3.795, 0.085, 12.09], [5.8, 0.023, 13.334], [5.809, 1.929, 14.729], [3.844, 1.927, 16.046], [3.819, 3.769, 12.05], [5.798, 3.83, 13.328], [5.779, 5.77, 14.694], [3.86, 5.772, 16.074], [-0.005, 0.001, 17.495], [1.897, 7.694, 18.877], [1.906, 1.917, 20.256], [0.005, 1.914, 21.668], [0.008, 7.688, 23.05], [1.896, 0.022, 24.436], [1.903, 1.917, 25.802], [0.042, 1.914, 27.286], [0.018, 3.852, 17.487], [1.897, 3.847, 18.891], [1.911, 5.778, 20.248], [0.04, 5.778, 21.675], [0.029, 3.849, 23.021], [1.895, 3.822, 24.435], [1.931, 5.773, 25.825], [7.676, 5.778, 27.291], [3.851, 7.705, 17.481], [5.794, 0.026, 18.882], [5.785, 1.897, 20.29], [3.84, 1.912, 21.606], [3.837, 0.004, 23.045], [5.795, 7.663, 24.432], [5.787, 1.897, 25.833], [3.805, 1.914, 27.219], [3.826, 3.84, 17.47], [5.795, 3.822, 18.89], [5.777, 5.799, 20.297], [3.805, 5.779, 21.632], [3.812, 3.84, 23.013], [5.794, 3.879, 24.43], [5.761, 5.796, 25.856], [3.86, 5.78, 27.226], [0.013, 0.002, 28.715], [1.904, 7.68, 30.104], [1.921, 1.924, 31.454], [-0.004, 1.921, 32.829], [0.032, 3.843, 28.68], [1.904, 3.855, 30.089], [1.914, 5.764, 31.475], [0.019, 5.763, 32.87], [3.835, 7.668, 28.682], [5.789, 0.022, 30.065], [5.77, 1.9, 31.464], [3.85, 1.921, 32.822], [3.812, 3.871, 28.645], [5.789, 3.816, 30.053], [5.778, 5.786, 31.469], [3.828, 5.763, 32.845]]}, "run_times": ["r²SCAN+rVV10 relaxation of a strained layer in VASP, 2 runs (32 atoms): 1,131 to 1,240 s each on 16 vCPUs (AMD EPYC).", "r²SCAN and HSE06 levels of a strained layer in VASP, 2 runs (32 atoms): 423 to 1,427 s each on 16 vCPUs (AMD EPYC, Intel Xeon).", "r²SCAN levels of a strained layer, without and with spin–orbit coupling, in VASP, 2 runs (32 atoms): 261 to 596 s each on 16 vCPUs (AMD EPYC).", "r²SCAN relaxation of the superlattice in VASP (96 atoms): 997 s on 60 vCPUs (AMD EPYC)."]}